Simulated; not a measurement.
{"formula": "LaMg9Ag2", "space_group": "I4_1/amd", "property": "electric field gradients and quadrupole couplings", "method": {"name": "r²SCAN", "program": "dft", "known_error": "In our tests on 74 crystals, 83 quadrupole couplings of various elements lay typically 10% from the measured ones, and within 25% four times in five, though small ones can be far off."}, "notes": ["The gradients are for atoms at rest. Vzz is the tensor's principal value of largest size. A coupling is the size of eQVzz/h, for the isotope's tabulated quadrupole moment Q (Stone, IAEA, INDC(NDS)-0833, 2021). A site's number counts its element's sites in the structure's order."], "caution": "Some of these results are doubtful; see the notes after them.", "structure": {"origin_choice": 2, "cell": {"a": 11.956, "c": 7.618}, "sites": [["La", "4a", 0, 0.75, 0.125], ["Mg", "4b", 0, 0.25, 0.375], ["Mg", "32i", 0.1222, 0.0498, 0.1855], ["Ag", "8d", 0, 0, 0.5]], "relaxed_in": "r²SCAN", "starting_structure": "a calculated one from the Alexandria database"}, "values": {"sites": {"La": {"Vzz_1e21_V_per_m2": -1.75, "asymmetry": 0.0, "Vzz_axis": "along c (towards a neighbouring Mg)", "isotope": "139La", "quadrupole_coupling_size_MHz": 8.72, "highest_NQR_line_MHz": 1.87}, "Mg1": {"Vzz_1e21_V_per_m2": 0.05, "asymmetry": 0.0, "isotope": "25Mg", "quadrupole_coupling_size_MHz": 0.218, "highest_NQR_line_MHz": 0.065}, "Mg2": {"Vzz_1e21_V_per_m2": -0.41, "asymmetry": 0.89, "isotope": "25Mg", "quadrupole_coupling_size_MHz": 1.99, "highest_NQR_line_MHz": 0.536}, "Ag": {"Vzz_1e21_V_per_m2": 2.32, "asymmetry": 0.07}}}, "ground_state": {"method": "r²SCAN", "program": "dft", "energy_above_hull_meV_per_atom": 0, "magnetic_order": "none"}, "notes_on_the_results": {"notes": ["At La, a coarser mesh of k-points changes the gradient by 12%.", "At Mg1, Mg2 and Ag, a coarser mesh of k-points may change the gradient by up to a quarter, or by 0.04 × 10²¹ V/m² where it is small.", "Where the asymmetry is near 1, Vzz's sign and axis say little."]}, "run_times": {"this_property": ["r²SCAN single point with electric field gradients, 2 runs (24 atoms): 11 s (180 k-points) and 17 s (360 k-points) on 16 vCPUs (AMD EPYC)."]}}